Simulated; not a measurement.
{"formula": "Ni3AsSe", "space_group": "Pmc2_1", "property": "relaxed structure and formation energy", "method": {"name": "r²SCAN", "program": "dft", "known_error": "On compounds other than oxides and halides in our tests, it missed measured formation enthalpies by 0.06 eV per atom and volumes by 1.6% on average. Its competing phases and elements may have used any of our builds. Put on one zero, their energies agreed within 0.13 meV per atom in nine of ten, but about one magnetic run in fifty ended in another state."}, "notes": ["A learned potential took the relaxation's first steps, and DFT finished it. No distortion of lower symmetry was looked for, except any that an order of spins or orbitals brings, so the crystal may be unstable against one.", "The hull is built from a list of measured and predicted phases of these elements, in the same method. Most of those were relaxed by a learned potential and then loosely by DFT, which in a few left the potential's cell as it was.", "In our tests the cohesive energies of 22 transition metals missed by 0.4 eV per atom on average, and a compound carries its elements' errors in proportion.", "The states at the Fermi level are averaged over about 0.1 eV.", "A label such as Ni1 counts that element's sites, in the structure's order.", "Our list of phases has no other structure of this formula, so none was compared."], "caution": "Some of these results are doubtful; see the notes after them.", "values": {"formation_energy_eV_per_atom": -0.243, "energy_above_hull_meV_per_atom": 49, "cohesive_energy_eV_per_atom": 4.11, "band_gap_eV": 0.0, "states_at_fermi_level_per_eV_per_atom": 0.74, "unenhanced_sommerfeld_coefficient_mJ_per_K2_per_mol_of_atoms": 1.74, "density_g_per_cm3": 7.42, "volume_Å3_per_atom": 14.76, "magnetic_order": "none", "dimensions_of_bonding": 3, "is_polar": true, "nearest_neighbours_Å": {"Ni–As": 2.27, "Ni–Se": 2.32}, "neighbours": {"Ni1": "1 Se at 2.36 Å, 4 As (2 at 2.43 and 2 at 2.78 Å) and 6 Ni at 2.64 to 2.88 Å", "Ni2": "2 As at 2.28 Å, 2 Se at 2.33 Å and 4 Ni (2 at 2.55, 1 at 2.64 and 1 at 2.73 Å) [NiAs₂Se₂ tetrahedron, angles 97 to 115°]", "Ni3": "2 As at 2.27 and 2.37 Å, 2 Se at 2.32 Å and 6 Ni (2 at 2.55, 2 at 2.71 and 2 at 2.88 Å) [NiAs₂Se₂ tetrahedron, angles 99 to 114°]", "As": "8 Ni (6 at 2.27 to 2.43 and 2 at 2.78 Å)", "Se": "5 Ni (2 at 2.32, 2 at 2.33 and 1 at 2.36 Å)"}, "lowest_mixture_of_other_formulas": [{"formula": "Ni3Se2", "space_group": "R32", "share_of_atoms": 0.5, "formation_energy_eV_per_atom": -0.289, "structure_is_from": "the Materials Project"}, {"formula": "Ni11As8", "space_group": "P4_12_12", "share_of_atoms": 0.417, "formation_energy_eV_per_atom": -0.309, "structure_is_from": "the Materials Project"}, {"formula": "Ni12As5", "space_group": "I4/m", "share_of_atoms": 0.083, "formation_energy_eV_per_atom": -0.224, "structure_is_by_analogy": true}], "energy_above_that_mixture_meV_per_atom": 49}, "structure": {"cell": {"a": 3.701, "b": 6.693, "c": 5.958}, "sites": [["Ni", "2a", 0, 0.0796, 0], ["Ni", "2a", 0, 0.3014, 0.3839], ["Ni", "2b", 0.5, 0.185, 0.6481], ["As", "2b", 0.5, 0.1402, 0.2544], ["Se", "2a", 0, 0.3657, 0.7683]], "relaxed_in": "r²SCAN", "before_relaxation": {"source": "a calculated one from the Alexandria database", "space_group": "Pmc2_1", "cell": {"a": 3.758, "b": 6.783, "c": 5.94}, "sites": [["Ni", "2a", 0, 0.0779, 0], ["Ni", "2a", 0, 0.3006, 0.3853], ["Ni", "2b", 0.5, 0.1865, 0.6545], ["As", "2b", 0.5, 0.1417, 0.2529], ["Se", "2a", 0, 0.3667, 0.7725]]}}, "notes_on_the_results": {"notes": ["In a separate calculation of its elastic constants at 0 K, a strain lowered the structure's energy, so it came out mechanically unstable. These values are for it undistorted.", "Through its 4 As and 1 Se, Ni1 shares edges with 10 Ni, and corners with 12 Ni (Ni–Se/As–Ni 115 to 156°). Through its 2 As and 2 Se, Ni2 shares edges with 4 Ni, and corners with 14 Ni (Ni–As/Se–Ni 109 to 156°). Through its 2 As and 2 Se, Ni3 shares edges with 6 Ni, and corners with 10 Ni (Ni–Se/As–Ni 106 to 130°).", "The formation energy is relative to ferromagnetic fcc Ni, black As (not its usual form) and trigonal Se.", "The relaxed crystal is itself among the listed phases, one from Alexandria.", "No lower state came from starting with parallel or opposed spins."]}, "run_times": {"relaxation_and_ground_state": ["The learned potential PET-OMat, first guess at the structure, which DFT may not use (10 atoms): 8 s on 4 vCPUs (Intel Xeon).", "r²SCAN single point, 9 runs (10 atoms): from 18 s (224 k-points, light settings) to 64 s (224 k-points, spin-polarised, light settings) on 4 vCPUs (AMD EPYC), summing to 6.9 min.", "r²SCAN single point, 3 runs (10 atoms, 224 k-points, spin-polarised, light settings): 14 to 17 s each on 16 vCPUs (AMD EPYC), summing to 46 s.", "r²SCAN relaxation (10 atoms, 280 k-points, 6 steps): 18 s on 16 vCPUs (AMD EPYC).", "r²SCAN single point with band energies (10 atoms, 320 k-points, bands at 256 k-points): 24 s on 16 vCPUs (AMD EPYC).", "Together these used 52 vCPU-minutes."]}}